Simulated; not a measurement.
{"formula": "Tb3MnB7", "space_group": "Cmcm", "property": "surface energy and work function", "of": {"face": "(0 0 1)", "terminations": ["Tb, with B at 0.26 Å beneath it as cut", "B, with B at 0.51 Å and TbMnB at 1.42 Å beneath it as cut"]}, "method": {"name": "r²SCAN on a slab", "program": "our DFT code", "known_error": "In our r²SCAN tests on four faces of Fe and Ni, work functions were 0.25 to 1.0 eV too low, and Fe's mean surface energy matched measurement; other magnets' are untested."}, "notes": ["The slab was started in the crystal's magnetic order, and no other was tried at the face.", "The surface stress is rough: in our test on one face of a metal, it went from 0.8 to 1.9 N/m with the mesh and the thickness.", "The moments are sizes, for each element's outermost atoms, however deep those lie. Each is within a sphere whose radius is about 0.4 of its atom's shortest bond, so a change in that bond at the face changes the value by that alone.", "The cut breaks 40.5 Tb–B (2.63 to 2.70 Å), 14.7 Tb–Tb (3.44 to 3.64 Å), 7.4 B–B (1.89 to 1.97 Å) and 7.4 Tb–Mn (3.02 to 3.10 Å) bonds per nm², for the two new faces together.", "The slab's two sides differ, so its energy and stress are their means, and any pair of numbers is in the order of the terminations.", "The slab is bare and stoichiometric. A learned potential (PET-OMat) chose its cut and starting positions, from which r²SCAN relaxed it, with its middle held. A reconstruction may have been missed, and no other thickness was tried.", "The remaining notes are on the crystal's structure and ground state.", "Tb is calculated as trivalent, with its 4f electrons held in the core, so their moment and levels are left out. Its PAW file is pslibrary's, regenerated with an added f projector that was set by agreement with VASP.", "r²SCAN can give a metal moments that are too large, or that the real one lacks, and can choose the wrong order."], "caution": "The crystal's structure or ground state is in some doubt; see the notes after the results.", "values": {"mean_surface_energy_J_per_m2": 2.31, "work_function_eV": [2.83, 4.1], "mean_tensile_surface_stress_averaged_over_directions_N_per_m": 2.0, "outer_atoms_move_out_from_slab_middle_A": [{"Tb": -0.07}, {"B": -0.41}], "moment_within_spheres_of_topmost_atoms_μB": [{"Mn": 1.82}, {"Mn": 1.71}], "their_moment_within_spheres_in_the_crystal_μB": [{"Mn": 1.73}, {"Mn": 1.73}]}, "structure": {"cell": {"a": 3.429, "b": 15.842, "c": 9.376}, "sites": [["Tb", "4c", 0, 0.2436, 0.25], ["Tb", "8f", 0, 0.1053, 0.5605], ["Mn", "4c", 0, 0.0547, 0.25], ["B", "4c", 0, 0.4608, 0.25], ["B", "8f", 0, 0.2725, 0.5333], ["B", "8f", 0, 0.3691, 0.6522], ["B", "8f", 0, 0.478, 0.5982]], "relaxed_in": "r²SCAN", "starting_structure": "a calculated one from the Materials Project", "slab": {"atoms": 88, "thickness_A": 18.8, "surface_cell": {"a": 3.43, "b": 15.84, "gamma": 90.0}}}, "ground_state": {"method": "r²SCAN", "program": "our DFT code", "energy_above_hull_meV_per_atom": 0, "magnetic_order_without_4f_moments": "antiferromagnetic", "kind_of_order_is_decided_in_this_method": false}, "notes_on_the_results": {"notes": ["The remaining notes are on the crystal's structure and ground state.", "The magnetic order is undecided, since the lowest states are too close to rank with confidence."]}, "run_times": {"this_property": ["The learned potential PET-OMat, first guess at the structure, which DFT may not use (44 atoms): 11 s on 4 vCPUs (Intel Xeon).", "The learned potential PET-OMat, screening and relaxations of candidate slabs, 5 runs: from 9 s (at most 96 atoms) to 4.7 min (at most 200 atoms, 8 faces) on 16 vCPUs, summing to 11 min.", "Our DFT code, r²SCAN relaxation in a fixed cell, 3 runs (spin-polarised, cell with vacuum): from 2.5 min (44 atoms, 44 k-points, 7 steps) to 11 min (132 atoms, 12 k-points, 7 steps) on 16 vCPUs (AMD EPYC), summing to 19 min.", "Our DFT code, r²SCAN single point, 6 runs (spin-polarised): from 2.5 min (44 atoms, 480 k-points) to 20 min (88 atoms, 64 k-points, cell with vacuum) on 16 vCPUs, summing to 48 min.", "Together these used 21 vCPU-hours.", "These runs were for 3 cuts of its faces together."]}}